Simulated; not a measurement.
{"formula": "MgPd14Zn", "space_group": "P4/mmm", "property": "plasma frequency and Fermi velocity", "method": {"name": "r²SCAN", "program": "The DFT code and BoltzTraP2 26.3.1", "known_error": "In our tests on 28 metals, its plasma frequencies missed the measured ones by 13% in the median and were mostly too high, most of all in the magnets Fe and FeSn, at 1.7 and 2.6 times the measured."}, "notes": ["The sums over the Fermi surface are at 300 K, without spin–orbit coupling. The plasma frequency is Drude's, unscreened. All electrons are taken to have one mean free path λ, which isn't calculated. Correlations that make electrons heavier are left out."], "caution": "Some of these results are doubtful; see the notes after them.", "values": {"plasma_frequency_eV": 4.89, "rms_fermi_velocity_1e5_m_per_s": 3.4, "resistivity_times_mean_free_path_1e-16_ohm_m2": 8.5, "lowest_plasma_frequency_eV": 4.31, "highest_plasma_frequency_eV": 5.15, "resistivity_times_mean_free_path_along_best_axis_1e-16_ohm_m2": 7.9, "resistivity_times_mean_free_path_along_worst_axis_1e-16_ohm_m2": 10.0}, "structure": {"cell": {"a": 5.515, "c": 7.811}, "sites": [["Mg", "1a", 0, 0, 0], ["Pd", "1b", 0, 0, 0.5], ["Pd", "1d", 0.5, 0.5, 0.5], ["Pd", "2e", 0, 0.5, 0.5], ["Pd", "2f", 0, 0.5, 0], ["Pd", "8r", 0.2512, 0.2512, 0.2459], ["Zn", "1c", 0.5, 0.5, 0]], "relaxed_in": "r²SCAN", "starting_structure": "a calculated one from the Alexandria database"}, "ground_state": {"method": "r²SCAN", "program": "dft", "energy_above_hull_meV_per_atom": 10, "magnetic_order": "none"}, "notes_on_the_results": {"notes": ["The plasma frequency is 5.15 eV in the ab plane and 4.31 along c, with a root mean square of 4.89. On their own k-mesh, these sums have 1.18 states per eV and atom at the Fermi level.", "The resistivity times λ is 7.90 × 10⁻¹⁶ Ω m² in the ab plane and 10.0 along c, with a harmonic mean of 8.50.", "A check of the slopes at some points suggests that the interpolation makes the plasma frequency about 5% too low."]}, "run_times": {"this_property": ["r²SCAN single point with band energies, 40 runs (16 atoms, 245 k-points): from 12 s (bands at 40 k-points) to 82 s (bands at 533 k-points) on 16 vCPUs (Intel Xeon), summing to 26 min.", "BoltzTraP2, band interpolation and Boltzmann transport, 5 runs (16 atoms, 20 bands): from 7 s (40 irreducible k-points) to 26 s (1,443 irreducible k-points) on 4 vCPUs (Intel Xeon), summing to 74 s.", "BoltzTraP2, band interpolation and Boltzmann transport, 2 runs (16 atoms, 20 bands): 84 s (3,825 irreducible k-points) and 8.6 min (10,115 irreducible k-points) on 32 vCPUs (Intel Xeon).", "Together these used 12 vCPU-hours."]}}